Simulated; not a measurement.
{"formula": "GaSn5", "space_group": "Cmmm", "property": "relaxed structure and formation energy", "method": {"name": "r²SCAN", "program": "dft", "known_error": "On alloys and other crystals with few anions or none in our tests, it missed measured formation enthalpies by 0.05 eV per atom and volumes by 1.5% on average. Its competing phases and elements may have used any of our builds. Put on one zero, their energies agreed within 0.13 meV per atom in nine of ten, but about one magnetic run in fifty ended in another state."}, "notes": ["A learned potential took the relaxation's first steps, and DFT finished it. No distortion of lower symmetry was looked for, except any that an order of spins or orbitals brings, so the crystal may be unstable against one.", "The values with spin–orbit coupling rest on a further run, with no atom moved. All the others leave it out.", "The hull is built from a list of measured and predicted phases of these elements, in the same method. Most of those were relaxed by a learned potential and then loosely by DFT, which in a few left the potential's cell as it was.", "The states at the Fermi level are averaged over about 0.1 eV.", "A label such as Sn1 counts that element's sites, in the structure's order.", "The formation energy is relative to α-Ga and grey Sn.", "Our list of phases has no other structure of this formula, so none was compared.", "r²SCAN puts grey tin, the reference for Sn, about 0.1 eV per atom too far below white tin, the metal (against the real difference in Mehl et al., arXiv:2010.07168). So a metal's formation energy can be about 0.1 eV too high for each Sn atom, as our fit to measured intermetallics also finds, with a wide scatter. That changes its energy above the hull only where elemental Sn is a competing phase."], "structure": {"cell": {"a": 5.175, "b": 14.538, "c": 4.115}, "sites": [["Ga", "2a", 0, 0, 0], ["Sn", "2c", 0.5, 0, 0.5], ["Sn", "4i", 0, 0.324, 0], ["Sn", "4j", 0, 0.1488, 0.5]], "relaxed_in": "r²SCAN", "before_relaxation": {"source": "a calculated one from the Alexandria database", "space_group": "Cmmm", "cell": {"a": 5.331, "b": 14.186, "c": 4.182}, "sites": [["Ga", "2a", 0, 0, 0], ["Sn", "2c", 0.5, 0, 0.5], ["Sn", "4i", 0, 0.3259, 0], ["Sn", "4j", 0, 0.1514, 0.5]]}}, "values": {"formation_energy_eV_per_atom": 0.224, "energy_above_hull_meV_per_atom": 224, "cohesive_energy_eV_per_atom": 2.97, "band_gap_eV": 0.0, "states_at_fermi_level_per_eV_per_atom": 0.51, "unenhanced_sommerfeld_coefficient_mJ_per_K2_per_mol_of_atoms": 1.21, "density_g_per_cm3": 7.11, "volume_Å3_per_atom": 25.8, "magnetic_order": "none", "formation_energy_with_spin_orbit_eV_per_atom": 0.229, "band_gap_with_spin_orbit_eV": 0.0, "states_at_fermi_level_with_spin_orbit_per_eV_per_atom": 0.52, "dimensions_of_bonding": 3, "is_polar": false, "nearest_neighbours_Å": {"Ga–Sn": 2.99, "Sn–Sn": 3.27}, "neighbours": {"Ga": "8 Sn (4 at 2.99 and 4 at 3.31 Å)", "Sn1": "8 Sn (4 at 3.28 and 4 at 3.37 Å) and 4 Ga at 3.31 Å [distorted cuboctahedron]", "Sn2": "10 Sn at 3.27 to 3.37 Å", "Sn3": "2 Ga at 2.99 Å and 8 Sn (2 at 3.27, 4 at 3.33 and 2 at 3.37 Å)"}, "lowest_mixture_of_other_formulas": [{"formula": "Sn", "share_of_atoms": 0.833}, {"formula": "Ga", "share_of_atoms": 0.167}], "energy_above_that_mixture_meV_per_atom": 224}, "notes_on_the_results": {"notes": ["No moments survive from a start with parallel spins."]}, "run_times": {"relaxation_and_ground_state": ["The learned potential PET-MAD, first guess at the structure, which DFT may not use (6 atoms): 19 s on 4 vCPUs (Intel Xeon).", "r²SCAN single point, 3 runs (6 atoms): from 6 s (224 k-points, light settings) to 9 s (80 k-points, spin-polarised) on 4 vCPUs (AMD EPYC), summing to 23 s.", "r²SCAN relaxation (6 atoms, 240 k-points, 11 steps): 22 s on 4 vCPUs (AMD EPYC).", "r²SCAN relaxation (6 atoms, 560 k-points, 15 steps): 24 s on 16 vCPUs (AMD EPYC).", "r²SCAN single point with band energies (6 atoms, 280 k-points, bands at 262 k-points): 7 s on 16 vCPUs (AMD EPYC).", "r²SCAN single point with density of states (6 atoms, 140 k-points, 1,120-point k-mesh for the density of states): 10 s on 4 vCPUs (AMD EPYC).", "r²SCAN+SOC single point with density of states (6 atoms, 140 k-points, 1,120-point k-mesh for the density of states): 18 s on 16 vCPUs (AMD EPYC).", "Together these used 18 vCPU-minutes."]}}